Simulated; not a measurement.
{"formula": "C18H14Cl2OTi", "space_group": "P-1", "property": "orbital make-up of the electronic states", "method": {"name": "r²SCAN+rVV10, with Löwdin's projections of the states", "program": "our DFT code", "known_error": "In our tests on 61 crystals, our DFT code and VASP agreed within 0.05 eV on a centre and 1 point on a share nine times in ten, but another choice of orbitals often changes a share by 10 to 60% of itself, and typically moves a centre by 0.1 eV, or by 0.3 for an early metal's d and 0.7 for a metal's p."}, "notes": ["Our DFT code projects the states on free atoms' orbitals, made orthogonal by Löwdin's method, and our own script averages over energy, so counts and shares are approximate.", "A shell's centre is the mean energy of the middle 80% of its filled states, over all its element's atoms, and its marks are the means around their 10% and 90% points. Its count includes its share of the bonds, so a formally empty shell has one too.", "What a shell has below the lowest energy that is counted, as in the 2s bands of N, O and F, is left out, so its count can be short.", "Energies are from the valence-band top, and states are counted down to −12 eV. A shell may have gaps between its marks, so its centre is a mean and needn't be a level. Weight in a distant band can pull a mark far out, and the centre too.", "The shares of the highest filled and the lowest empty state are means over any states that are degenerate with them. Those within 0.3 eV can differ, since a flatter band nearby can outweigh that state.", "The rest of the states lies in shells that aren't named, such as most elements' outer s, or in no orbital, as between the atoms. Most metals' empty p shells aren't projected on, so their neighbours' counts and shares take in part of that weight.", "The remaining notes are on the crystal's structure and ground state.", "In a crystal of molecules, the gap in r²SCAN+rVV10 was typically 35 to 45% narrower than by G₀W₀ in our tests."], "structure": {"cell": {"a": 7.007, "b": 9.516, "c": 12.164, "alpha": 74.92, "beta": 81.36, "gamma": 86.77}, "sites": [["Ti", "2i", 0.087, 0.4584, 0.2252], ["H", "2i", 0.0211, 0.0863, 0.8212], ["H", "2i", 0.0028, 0.3941, 0.5816], ["H", "2i", 0.0069, 1.0047, 0.3309], ["H", "2i", 0.1569, 0.3293, 0.9237], ["H", "2i", 0.17, 0.0585, 0.024], ["H", "2i", 0.1844, 0.029, 0.4854], ["H", "2i", 0.2384, 0.61, 0.5766], ["H", "2i", 0.3376, 0.5673, 0.7872], ["H", "2i", 0.3861, 0.0836, 0.8395], ["H", "2i", 0.4088, 0.672, 0.2603], ["H", "2i", 0.417, 0.3061, 0.5841], ["H", "2i", 0.4715, 0.8707, 0.5302], ["H", "2i", 0.4453, 0.1346, 0.2071], ["H", "2i", 0.4967, 0.6222, 0.9304], ["C", "2i", 0.045, 0.3133, 0.7648], ["C", "2i", 0.0708, 0.4064, 0.6523], ["C", "2i", 0.0786, 0.8198, 0.1937], ["C", "2i", 0.1326, 0.9359, 0.3501], ["C", "2i", 0.1541, 0.3709, 0.8322], ["C", "2i", 0.1953, 0.5199, 0.6498], ["C", "2i", 0.1941, 0.8362, 0.2856], ["C", "2i", 0.2048, 0.828, 0.0795], ["C", "2i", 0.2327, 0.9494, 0.4373], ["C", "2i", 0.2482, 0.4969, 0.7606], ["C", "2i", 0.2393, 0.9629, 0.0015], ["C", "2i", 0.2966, 0.7055, 0.0501], ["C", "2i", 0.3579, 0.7499, 0.3097], ["C", "2i", 0.361, 0.9772, 0.8982], ["C", "2i", 0.3947, 0.8622, 0.4614], ["C", "2i", 0.4247, 0.7193, 0.9484], ["C", "2i", 0.4558, 0.855, 0.8721], ["C", "2i", 0.4573, 0.7626, 0.3971], ["O", "2i", 0.2633, 0.57, 0.1192], ["Cl", "2i", 0.0314, 0.2758, 0.1483], ["Cl", "2i", 0.2602, 0.3485, 0.3674]], "relaxed_in": "r²SCAN+rVV10", "starting_structure": "a measured one from the Crystallography Open Database"}, "values": {"filled_shells": {"Ti 3d": {"electrons_per_atom": 2.3, "centre_eV": -2.78, "lower_mark_eV": -5.9, "upper_mark_eV": -0.8}, "H 1s": {"electrons_per_atom": 0.7, "centre_eV": -5.69, "lower_mark_eV": -9.5, "upper_mark_eV": -2.9}, "C 2p": {"electrons_per_atom": 2.9, "centre_eV": -4.51, "lower_mark_eV": -9.1, "upper_mark_eV": -0.7}, "O 2p": {"electrons_per_atom": 4.6, "centre_eV": -4.61, "lower_mark_eV": -8.3, "upper_mark_eV": -1.6}, "Cl 3p": {"electrons_per_atom": 5.4, "centre_eV": -2.61, "lower_mark_eV": -3.4, "upper_mark_eV": -1.5}}, "shares_within_0.3_eV_of_the_valence_band_top_percent": {"C 2p": 80, "O 2p": 10, "Ti 3d": 5, "Cl 3p": 3, "the rest": 1}, "shares_within_0.3_eV_of_the_conduction_band_bottom_percent": {"Ti 3d": 72, "Cl 3p": 11, "C 2p": 10, "O 2p": 3, "H 1s": 1, "the rest": 3}, "shares_of_the_highest_filled_state_percent": {"C 2p": 81, "O 2p": 10, "Ti 3d": 5, "Cl 3p": 3, "the rest": 1}, "shares_of_the_lowest_empty_state_percent": {"Ti 3d": 76, "Cl 3p": 13, "C 2p": 6, "H 1s": 1, "the rest": 3}}, "ground_state": {"method": "r²SCAN+rVV10", "program": "our DFT code", "energy_above_hull_meV_per_atom": 168, "magnetic_order": "none"}, "notes_on_the_results": {"notes": ["The remaining notes are on the crystal's structure and ground state.", "Its volume ends 5% smaller than in the measured structure from which it began. The calculation leaves out thermal and zero-point expansion."]}, "run_times": {"this_property": ["Our DFT code, r²SCAN+rVV10 single point with density of states (72 atoms, 36 k-points, 240-point k-mesh for the density of states): 2.1 min on 16 vCPUs (AMD EPYC)."]}}